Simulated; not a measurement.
{"formula": "Y2Cu4Zn5", "space_group": "Immm", "property": "Bader charges", "method": {"name": "r²SCAN, with Bader's analysis of the density", "program": "our DFT code", "known_error": "In our tests on over 100 crystals, our DFT code's and VASP's mean charges of an element differed by 0.01 e in the median, and by about 0.3 e at most, in perchlorates, where our DFT code's match a calculation with all the electrons."}, "notes": ["A Bader charge is not an oxidation state: in a salt it's usually smaller, and in an alloy it also counts how the atoms share the space.", "Our own script averages the atoms' charges, and gives any maximum of the density on a bond between two like atoms of a non-metal or metalloid to those atoms.", "Electrons between the atoms, as in an electride, count as an atom's unless the density has a maximum there."], "values": {"mean_charges_e": {"Y": 1.63, "Cu": -0.54, "Zn": -0.22}, "mean_basin_volumes_Å3": {"Y": 15.7, "Cu": 15.9, "Zn": 16.9}}, "structure": {"cell": {"a": 5.095, "b": 8.358, "c": 8.45}, "sites": [["Y", "4i", 0, 0, 0.2359], ["Cu", "8l", 0, 0.3354, 0.2553], ["Zn", "2b", 0, 0.5, 0.5], ["Zn", "8n", 0.2455, 0.2798, 0]], "relaxed_in": "r²SCAN", "starting_structure": "a calculated one from the Alexandria database"}, "ground_state": {"method": "r²SCAN", "program": "our DFT code", "energy_above_hull_meV_per_atom": 84, "magnetic_order": "none"}, "run_times": {"this_property": ["Our DFT code, r²SCAN single point with Bader charges (11 atoms, 500 k-points): 49 s on 4 vCPUs (AMD EPYC)."]}}